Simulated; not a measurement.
{"subject": "Diffusion of one C adatom on Hf(0001)", "series": ["Adatoms on Hf(0001), in which the adatom changes", "C adatoms on metals' close-packed faces, in which the substrate's metal changes"], "substrate": "The cell has Hf₆₄ and one adatom, in 12.64 × 12.64 Å at 60°, and is 22.8 Å high. It was cut from the hcp crystal (a = 3.160 Å in PBEsol, and r²SCAN+rVV10's c/a of 1.577), with close-packed rows along x, and its lowest 32 atoms are held. The clean slab was relaxed in each semilocal method, also from one random shake, which found nothing lower by over 0.02 eV. No other reconstruction was tried, whatever the real face does.", "method": {"PBEsol": "Plane-wave PAW in the DFT code, with a cutoff of 420 eV (the middle of a smooth one), 3 × 3 k-points centred on Γ, Gaussian smearing of 0.15 eV extrapolated to zero, and a dipole correction. Sites and saddles were run without spin, unless a test of each found a lower magnetic state. Each site and saddle is converged to 0.03 eV/Å on DFT's own forces, and each saddle's DFT curvature along its path is negative or nearly zero, unless a doubt says otherwise. Forces had an SCF tolerance of 1e-6 eV an atom, which is looser than the default. Each energy had the default, and the program's search for lower electronic states. In a magnetic slab that search keeps the order of the slab's moments.", "r²SCAN+rVV10": "Converged in the same way at its own lattice constant (+0.8%), with a cutoff of 450 eV. Its points began at PBEsol's, and it had no search of its own for other sites or paths.", "RPBE": "Converged in the same way at its own lattice constant (+2.3%), with a cutoff of 420 eV. Its points began at PBEsol's, and it had no search of its own for other sites or paths.", "search": "The learned potential PET-MAD-S v1.6.0, corrected to this case's 20 PBEsol points, proposed the structures. From 6 unlike places it found 2 sites and traced 2 paths between sites. Exchange with the surface's atoms isn't covered. Every energy here is DFT's, but which sites a saddle joins, and the stability of each point in other directions, rest on that corrected potential.", "left_out": "The energies have no zero-point or thermal part, and no spin–orbit coupling. The cell is neutral, and the surface has no defects but those named."}, "known_errors": ["Against 87 measured barriers on flat faces, mostly of metals, r²SCAN+rVV10's median error is 26% (0.08 eV), more often too high than too low, which misses our mark of 20%. Between cases that share an adatom or a substrate and differ by over 0.1 eV, it has the right order in 169 of 186 pairs, with a mean error of 47% of the mean difference. The measurements have errors too, and those of different laboratories sometimes differ severalfold. On the 67 that all three have, the median errors are 25% in r²SCAN+rVV10, 26% in PBEsol and 19% in RPBE.", "Against 26 measured adsorption energies of metal atoms, nearly all on metals, r²SCAN+rVV10's median error is 26% (0.53 eV; always guessing the measured median gives 15%), and it binds too strongly in 21. That misses our mark of 10%.", "A harder search from other starts, begun on another potential, was made for 24 random cases of this sort. It changed none of 31 barriers by over 0.03 eV, and 2 more had a value in only one of the searches. Rearranged structures are only met by chance, and it met one over 0.1 eV below the usual search's lowest in 1 of those cases. In one its lowest site was 1.6 eV (20%) higher.", "In 15 random cases on flat metals, two more layers with a finer k-mesh and more vacuum changed barriers by a mean of 0.01 eV (2% of their mean size) and at most 0.03 eV, and adsorption energies by a mean of 0.04 eV (1% or less of their mean size) and at most 0.14 eV. In 1 case the larger cell gave no barrier. In one more the two cells' lowest sites were unlike structures, 2.8 eV apart.", "In 11 random cases on flat metals, a wider cell changed barriers by a mean of 0.01 eV (3% of their mean size) and at most 0.07 eV, and adsorption energies by a mean of 0.04 eV (1% of their mean size) and at most 0.11 eV. In one more the two cells' lowest sites were unlike structures, 1.1 eV apart."], "meanings": "An adsorption energy is from the clean slab and the free atom, and is negative where the atom binds. A barrier for hopping is the highest saddle on the lowest route that was found from the adatom's lowest site to a copy of it, less that site's energy. A structure counts as rearranged, and not as a site, if an atom of the slab has left its place, or if the adatom lies over 2 Å below where it would touch the slab from above (by covalent radii).", "doubts": ["Some of these results are doubtful; see the notes after them."], "energies_eV": {"barrier for hopping, in the easiest direction": {"PBEsol": 0.91, "r²SCAN+rVV10": 0.999, "RPBE": 0.995}, "adsorption energy": {"PBEsol": -8.744, "r²SCAN+rVV10": -8.25, "RPBE": -7.895}, "adsorption energy in the rearranged structure": {"PBEsol": -9.812}}, "agreement_between_methods": ["The barrier for hopping spans 0.089 eV among these 3 methods, or 9% of their mean size.", "The adsorption energy spans 0.849 eV among these 3 methods, or 10% of their mean size.", "They agree on the sign of each energy that more than one of them gives."], "routes_in_PBEsol": {"barrier for hopping, in the easiest direction": "Routes of this height span the whole plane. On the corrected potential one of them has 2 moves, of 1.9 and 1.9 Å, and advances by (3.2, 0.0) Å."}, "sites_and_saddles_in_PBEsol": {"lowest site": {"place": "an hcp hollow (above an atom of the second layer)", "nearest_neighbours_A": "3 Hf at 2.06, 1 Hf at 2.48", "height_over_the_clean_slab's_outermost_atom_A": 0.39, "most_displaced_atom_of_the_slab": "Hf, by 0.28 Å", "adatom's_Hirshfeld_moment_muB": 0.0, "change_in_the_work_function_eV": -0.05, "atoms_around_the_adatom_A": "C 0.00 0.00 0.00; Hf 0.00 2.05 -0.22; Hf 1.78 -1.03 -0.22; Hf -1.78 -1.03 -0.22; Hf 0.00 0.00 -2.48; Hf 3.20 1.84 -0.43; Hf -3.20 1.84 -0.43; Hf 0.00 -3.69 -0.43; Hf -1.57 2.74 -2.74; Hf 1.57 2.74 -2.74; Hf 3.15 -0.01 -2.74; Hf -3.16 -0.01 -2.74; Hf 1.59 -2.73 -2.74; Hf -1.59 -2.73 -2.74"}, "saddle of the hop": {"energy_over_the_lowest_site_eV": 0.91, "place": "a bridge", "nearest_neighbours_A": "2 Hf at 2.07, 1 Hf at 2.29", "height_over_the_clean_slab's_outermost_atom_A": 0.83, "most_displaced_atom_of_the_slab": "Hf, by 0.42 Å", "adatom's_Hirshfeld_moment_muB": 0.0, "change_in_the_work_function_eV": 0.02, "adatom's_rough_share_of_the_motion_along_the_path": 0.64, "atoms_around_the_adatom_A": "C 0.00 0.00 0.00; Hf -0.76 -1.71 -0.90; Hf 1.10 1.51 -0.90; Hf -1.90 1.09 -0.69; Hf 2.29 -1.32 -0.66; Hf 0.84 -0.48 -3.17; Hf -0.68 2.28 -3.19; Hf -2.32 -0.55 -3.19"}, "other site 1": {"energy_over_the_lowest_site_eV": 0.431, "place": "an fcc hollow (above no atom of the second layer)", "nearest_neighbours_A": "3 Hf at 2.07", "height_over_the_clean_slab's_outermost_atom_A": 1.07, "most_displaced_atom_of_the_slab": "Hf, by 0.14 Å", "adatom's_Hirshfeld_moment_muB": 0.0, "change_in_the_work_function_eV": 0.07, "atoms_around_the_adatom_A": "C 0.00 0.00 0.00; Hf -1.60 0.93 -0.93; Hf 1.60 0.93 -0.93; Hf 0.00 -1.85 -0.93; Hf 3.19 -1.84 -1.05; Hf -3.19 -1.84 -1.05; Hf 0.00 3.68 -1.05; Hf 1.60 -0.92 -3.40; Hf -1.60 -0.92 -3.40; Hf 0.00 1.84 -3.40"}, "rearranged structure": {"energy_over_the_lowest_site_eV": -1.067, "place": "beneath the surface", "nearest_neighbours_A": "3 Hf at 2.19, 3 Hf at 2.21", "height_over_the_clean_slab's_outermost_atom_A": -1.1, "most_displaced_atom_of_the_slab": "Hf, by 0.14 Å", "adatom's_Hirshfeld_moment_muB": 0.0, "change_in_the_work_function_eV": 0.0, "atoms_around_the_adatom_A": "C 0.00 0.00 0.00; Hf 1.56 0.90 1.23; Hf 0.00 -1.81 1.23; Hf -1.57 0.90 1.23; Hf 0.00 1.82 -1.26; Hf 1.58 -0.91 -1.26; Hf -1.58 -0.91 -1.25; Hf 3.16 1.83 -1.25; Hf 0.00 3.70 1.10; Hf 3.21 -1.85 1.10; Hf 0.00 -3.65 -1.25; Hf -3.17 1.83 -1.25; Hf -3.21 -1.85 1.10"}}, "clean_surface": {"work_function_eV": {"PBEsol": 4.44, "r²SCAN+rVV10": 4.34, "RPBE": 4.19}, "top_layer's_d_band_centre_from_the_Fermi_level_eV": {"PBEsol": {"Hf": 1.63}}, "largest_Hirshfeld_moment_of_an_atom_muB": {"PBEsol": 0.0, "r²SCAN+rVV10": 0.88, "RPBE": 0.59}}, "free_atom": {"moment_muB": {"PBEsol": 2.0, "r²SCAN+rVV10": 2.0, "RPBE": 2.0}}, "notes_on_the_results": {"doubts": ["The search met a structure in which the atom has gone beneath the surface, or displaced or reacted with its atoms, and which is 1.07 eV lower in PBEsol. So any barriers are those of a metastable adatom, and the barrier to that structure, which wasn't calculated, may be lower.", "In PBEsol a path between sites that is lower than the hop leads down into a rearranged structure, on the corrected potential. It wasn't counted as a hop, so the atom may well sink or react before it hops, and no rates are given.", "For the lowest site, the program warned in r²SCAN+rVV10 that it couldn't confirm the electronic state as the lowest.", "The clean slab is magnetic in r²SCAN+rVV10 (up to 0.88 μB on an atom) and RPBE (up to 0.59 μB on an atom), but not in PBEsol. That magnetism may be an error of the functional, which its values then carry."]}, "run_times": ["r²SCAN+rVV10 relaxation of a bulk metal in the DFT code (2 atoms): 16 s on 8 vCPUs (AMD EPYC).", "r²SCAN+rVV10 relaxation of a clean slab (64 atoms): 4,021 s on 16 vCPUs (AMD EPYC).", "PBEsol relaxation of a bulk metal in the DFT code (2 atoms): 10 s on 8 vCPUs (AMD EPYC).", "PBEsol relaxation of a clean slab, 2 runs (64 atoms): 178 to 655 s each on 16 vCPUs (AMD EPYC).", "search for sites and paths on the learned potential PET-MAD-S v1.6.0 (65 atoms): 156 s on 8 vCPUs (Intel Xeon).", "PBEsol single points that steer the search in the DFT code, 3 runs (65 atoms): 194 to 373 s each on 16 vCPUs (AMD EPYC, AMD EPYC 9755, Intel Xeon 6975P-C).", "search for sites and paths on the learned potential PET-MAD-S v1.6.0, corrected to the DFT points so far, 3 runs (65 atoms): 91 to 207 s each on 8 vCPUs (AMD EPYC, Intel Xeon).", "PBEsol points that settle a minimum, and its search for lower states, in the DFT code, 3 runs (65 atoms): 873 to 2,519 s each on 16 vCPUs (AMD EPYC, Intel Xeon).", "PBEsol points that settle a saddle, and its search for lower states, in the DFT code (65 atoms): 2,769 s on 16 vCPUs (Intel Xeon).", "PBEsol single point of a clean slab, with the search for lower states, in the DFT code (64 atoms): 679 s on 16 vCPUs (AMD EPYC).", "PBEsol states of a free atom in the DFT code (1 atoms): 39 s on 8 vCPUs (AMD EPYC).", "PBEsol single points for the adatom's vibrations in the DFT code, 2 runs (65 atoms): 530 to 682 s each on 16 vCPUs (AMD EPYC 9755, Intel Xeon Platinum 8488C).", "r²SCAN+rVV10 single point of a clean slab, with the search for lower states, in the DFT code (64 atoms): 1,339 s on 16 vCPUs (AMD EPYC).", "r²SCAN+rVV10 states of a free atom in the DFT code (1 atoms): 32 s on 8 vCPUs (AMD EPYC).", "r²SCAN+rVV10 points that settle a minimum, and its search for lower states, in the DFT code (65 atoms): 7,400 s on 16 vCPUs (AMD EPYC).", "r²SCAN+rVV10 points that settle a saddle, and its search for lower states, in the DFT code (65 atoms): 9,777 s on 16 vCPUs (Intel Xeon).", "RPBE relaxation of a bulk metal in the DFT code (2 atoms): 22 s on 8 vCPUs (AMD EPYC).", "RPBE relaxation of a clean slab, 2 runs (64 atoms): 407 to 859 s each on 16 vCPUs (AMD EPYC).", "RPBE single point of a clean slab, with the search for lower states, in the DFT code (64 atoms): 857 s on 16 vCPUs (AMD EPYC).", "RPBE states of a free atom in the DFT code (1 atoms): 84 s on 8 vCPUs (AMD EPYC 9755).", "RPBE points that settle a minimum, and its search for lower states, in the DFT code (65 atoms): 2,505 s on 16 vCPUs (Intel Xeon).", "RPBE points that settle a saddle, and its search for lower states, in the DFT code (65 atoms): 2,516 s on 16 vCPUs (Intel Xeon)."]}